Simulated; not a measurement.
{"material": "amorphous Si₅₅Y₄₀B₅ oxide", "nominal_atomic_percent": {"B": 1.8, "O": 63.96, "Si": 19.82, "Y": 14.41}, "how_its_cells_were_made": "The learned potential PET-MAD-S 1.6 cooled 6 melts of about 98 atoms (starting temperature 3800 to 4500 K) at 110 to 120 K/ps, with its pressure corrected to DFT's, to 45% of their starting temperature, and then to 300 K in a few ps. VASP, in r²SCAN+rVV10 without spin, then relaxed each glass's atoms and volume at 0 K. Springs kept the hot anions from pairing. So fast a quench leaves more disorder than a real glass has, and the composition may really crystallise or unmix.", "cell": "Number 4 of 6. One cell's values scatter about the glass's.", "atoms_in_the_cell": {"B": 2, "O": 64, "Si": 20, "Y": 14}, "structure": {"method": "A learned potential's quench, last relaxed in r²SCAN+rVV10 by our DFT code.", "cubic_cell_side_angstrom": 10.895, "positions_angstrom": {"B": [[8.65, 0.73, 4.42], [9.94, 1.97, 7.39]], "O": [[2.02, 8.9, 5.66], [3.02, 0.84, 6.87], [9.79, 4.64, 3.67], [0.25, 1.24, 7.67], [7.26, 4.76, 3.56], [7.75, 10.43, 9.74], [7.18, 2.42, 10.59], [4.14, 10.78, 4.97], [2.32, 4.07, 8.74], [10.21, 7.71, 5.22], [6.1, 5.63, 6.4], [8.01, 8.37, 0.83], [9.66, 1.3, 0.31], [0.62, 6.0, 1.43], [1.45, 10.01, 8.09], [5.43, 8.63, 5.05], [2.08, 5.74, 6.46], [7.82, 1.73, 4.61], [5.58, 1.94, 2.78], [8.78, 5.65, 6.5], [3.09, 3.22, 0.21], [9.17, 5.86, 9.5], [5.11, 0.67, 0.63], [5.85, 9.16, 10.82], [8.43, 10.28, 4.9], [3.88, 7.98, 8.28], [0.84, 2.66, 2.37], [1.86, 4.52, 4.05], [8.94, 1.73, 8.27], [4.02, 6.05, 4.62], [1.45, 0.75, 4.79], [8.5, 3.21, 1.76], [5.77, 5.25, 10.07], [0.74, 7.13, 9.82], [3.37, 9.63, 10.64], [3.98, 3.99, 6.9], [2.93, 6.19, 0.21], [6.74, 10.52, 7.0], [3.47, 2.28, 4.4], [6.64, 3.37, 7.3], [1.58, 3.13, 6.36], [4.97, 10.83, 8.94], [1.64, 6.95, 4.0], [6.9, 7.66, 9.25], [4.29, 4.04, 2.51], [2.29, 10.87, 1.84], [10.39, 7.37, 7.69], [9.33, 8.56, 9.72], [9.84, 2.7, 6.26], [5.61, 3.5, 4.95], [2.29, 1.47, 9.27], [1.66, 8.33, 1.11], [0.67, 10.39, 10.84], [7.96, 8.13, 6.5], [8.04, 7.55, 3.36], [8.61, 5.89, 1.6], [4.71, 2.66, 9.28], [9.46, 10.1, 7.18], [5.65, 10.15, 2.84], [0.59, 9.17, 3.44], [7.56, 0.72, 1.69], [9.94, 0.84, 3.91], [3.4, 8.83, 3.35], [5.98, 6.84, 1.81]], "Si": [[9.31, 7.16, 6.43], [2.03, 9.86, 0.65], [8.27, 1.92, 0.8], [3.12, 2.85, 9.54], [1.77, 0.69, 7.96], [7.56, 8.86, 10.19], [5.99, 0.59, 2.01], [4.68, 9.58, 3.99], [4.72, 3.01, 3.66], [5.46, 4.15, 6.45], [8.54, 4.58, 2.59], [2.96, 1.0, 5.23], [1.97, 8.55, 4.06], [10.03, 7.16, 9.31], [1.5, 6.89, 0.41], [2.49, 5.78, 4.79], [7.55, 7.21, 1.84], [8.05, 9.78, 6.45], [4.82, 10.35, 10.46], [2.4, 4.21, 7.13]], "Y": [[9.94, 10.77, 9.37], [1.85, 7.86, 7.71], [8.06, 3.73, 5.44], [6.7, 1.42, 8.64], [7.28, 5.63, 8.51], [4.85, 7.16, 10.45], [0.44, 2.9, 4.52], [5.33, 3.54, 0.39], [4.72, 9.61, 7.1], [10.29, 7.0, 3.15], [6.07, 6.6, 4.31], [2.1, 4.27, 1.82], [0.25, 0.7, 1.95], [10.82, 10.11, 5.38]]}}, "density": {"method": "The volume that VASP's r²SCAN+rVV10 gave after the learned potential's quench.", "known_error": "It was 4% from the measured density (root mean square) in 45 oxide glasses and dense films.", "g_per_cm3": 3.66}, "thermal_conductivity": {"method": "Calculated by the harmonic theory of Allen and Feldman, in r²SCAN+rVV10 without spin, by our plane-wave PAW DFT code. That relaxed the cell's atoms again at its volume, to 0.003 eV/Å, and found its force constants by perturbation theory, at 500 eV and Γ. They were interpolated to 4×4×4 wavevectors, with the long-ranged forces of the Born charges. A mode's diffusivity sums its couplings to the others by the heat flux, and we gave that sum's delta function a Gaussian's standard deviation of 1.3 meV, which is four spacings of the lower half of the modes. The modes have Bose–Einstein statistics, and the structure is frozen at every temperature. Anharmonicity, the long free paths of sound waves, any electrons' heat and a film's interfaces are left out.", "known_error": "It usually reads low, and it failed its check on films. For about 55 bulk oxide glasses at room temperature, it gave a median 0.8 of the measured value, and 0.65 to 1.1 for eight in ten. About a quarter of those were measured as diffusivities, which we multiplied by our own heat capacities. For 19 oxide and nitride films the median was 0.8 too, but that range was 0.5 to 1.6, and it predicted the changes between one laboratory's films no better than assuming none. In–Zn and In–Ga–Zn oxides read 0.45 to 0.75, and no oxide of Hf or Zr could be checked. Other temperatures are nearly unchecked, and the cold values can be much lower still, as Si₃N₄'s was at 100 K.", "at_300_k_w_per_m_k": 0.743, "along_x_y_and_z_at_300_k_w_per_m_k": [0.759, 0.759, 0.711], "by_temperature_w_per_m_k": {"100 K": 0.391, "150 K": 0.531, "200 K": 0.626, "250 K": 0.694, "300 K": 0.743, "400 K": 0.808, "500 K": 0.848, "600 K": 0.874}}, "dielectric_response": {"method": "Perturbation theory in r²SCAN+rVV10 by our DFT code, on a shifted 2×2×2 mesh, with the ions' part from the harmonic modes at Γ. One soft mode can dominate that part in a cell.", "known_error": "These weren't themselves checked against measurements. In 356 oxide cells both constants were a median 2% above those of a method in VASP, whose static constant erred by about 25% against measured oxides. That one was 1.6 to 1.8 times too high for five of nine films with much La or Zr, and only 0.4 to 0.6 of the four highest measured constants, those of Nb₂O₅, SrTa₂O₆, LaLuO₃ and a bismuth borate.", "electronic_dielectric_constant": 2.95, "static_dielectric_constant": 10.4, "mean_born_charges_e": {"B": 2.3, "O": -1.89, "Si": 3.26, "Y": 3.67}}, "run_times": ["r²SCAN+rVV10 relaxation, perturbation theory with a field and Allen–Feldman sums in our DFT code (100 atoms): 484 s on 16 vCPUs (AMD EPYC)."]}